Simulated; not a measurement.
{"series": "Wet etching by HF, with 1 further water molecule: Si(OSiH₃)–OSiH₃, with OH or F on the centre", "what_changes": "the number of F groups on the centre", "about": "These values are gathered from the members' own records, and the series may have further members that aren't given here. A pair of members is compared in the methods that have both. The methods disagree on it if two put it in opposite orders, each by more than any stated margin, and it's otherwise too close to tell if one is within that margin. Signs are counted likewise. A percentage is null where the mean size is within the margin. Agreement between methods doesn't show that they're right.", "quantities": [{"quantity": "the free-energy barrier at 25 °C, in kJ/mol, as the largest rise from the separate reactants, their complex or an intermediate", "methods_and_checks": ["Each cluster is a free molecule, whose name gives the bond that breaks after a dash, or as atoms 1 and 2 of its SMILES, and one step's rate isn't a film's etch rate. The functionals' values are def2-TZVPD single points by PySCF 2.15.1, in SMD water unless another continuum is named, on B3LYP-D4's structures, which a learned potential proposed, and with B3LYP-D4's vibrations. Any CCSD(T) is Psi4 1.11's DLPNO, with MP2's correction to the basis limit and ωB97M-V's solvation. The separate reactants are the cluster alone, and the etchant with its waters, each at 1 mol/L but for water, which is pure. Every method's barrier is along the path whose top is the lowest found by ωB97M-V, though it may start from a minimum beside that path, and every method's highest free energy is on that same path, which needn't be the lowest by the other methods. These calculations missed their check against measurements. ωB97M-V's barriers are 13 kJ/mol (17%) off on average for molecules in water, and order 49 of 53 clearly different pairs rightly, but its differences are about as far off as the measured ones are large. Against films' etch rates it's 27 kJ/mol (30%) off for Si, Ge and their compounds, and 44 (54%) too low for metals' oxides. It orders only 24 of 35 clear pairs of films rightly, and wrongly makes nitride faster than silica in dilute HF, and Ge slower than Si in H₂O₂."], "members": [{"member": "Si(OSiH₃)(OH)₂–OSiH₃", "note": "Associative.", "ωB97M-V": 77.7, "PBE0-D3(BJ)": 82.7, "r²SCAN-D4": 70.0, "LC-ωPBE-D3(BJ)": 83.8, "CCSD(T)": 88.5, "ωB97M-V in C-PCM": 85.6}, {"member": "Si(OSiH₃)F₂–OSiH₃", "note": "Associative.", "ωB97M-V": 49.6, "PBE0-D3(BJ)": 54.7, "r²SCAN-D4": 44.6, "LC-ωPBE-D3(BJ)": 53.6, "CCSD(T)": 58.6, "ωB97M-V in C-PCM": 63.9}], "agreement": {"margin": 4.0, "all methods": {"on_each_member's_sign": {"agree": 2, "disagree": 0}, "on_each_pair's_order": {"agree": 1, "disagree": 0}}, "PBE0-D3(BJ) against ωB97M-V": {"on_each_member's_sign": {"agree": 2, "disagree": 0}, "on_each_pair's_order": {"agree": 1, "disagree": 0}, "mean_difference": 5.05, "mean_absolute_difference_as_percent_of_the_mean_size": 7.9, "mean_absolute_difference_in_changes_between_members_as_percent_of_their_mean_size": 0.4}, "r²SCAN-D4 against ωB97M-V": {"on_each_member's_sign": {"agree": 2, "disagree": 0}, "on_each_pair's_order": {"agree": 1, "disagree": 0}, "mean_difference": -6.35, "mean_absolute_difference_as_percent_of_the_mean_size": 10.0, "mean_absolute_difference_in_changes_between_members_as_percent_of_their_mean_size": 9.6}, "LC-ωPBE-D3(BJ) against ωB97M-V": {"on_each_member's_sign": {"agree": 2, "disagree": 0}, "on_each_pair's_order": {"agree": 1, "disagree": 0}, "mean_difference": 5.05, "mean_absolute_difference_as_percent_of_the_mean_size": 7.9, "mean_absolute_difference_in_changes_between_members_as_percent_of_their_mean_size": 7.5}, "CCSD(T) against ωB97M-V": {"on_each_member's_sign": {"agree": 2, "disagree": 0}, "on_each_pair's_order": {"agree": 1, "disagree": 0}, "mean_difference": 9.9, "mean_absolute_difference_as_percent_of_the_mean_size": 15.6, "mean_absolute_difference_in_changes_between_members_as_percent_of_their_mean_size": 6.4}, "ωB97M-V in C-PCM against ωB97M-V": {"on_each_member's_sign": {"agree": 2, "disagree": 0}, "on_each_pair's_order": {"agree": 1, "disagree": 0}, "mean_difference": 11.1, "mean_absolute_difference_as_percent_of_the_mean_size": 17.4, "mean_absolute_difference_in_changes_between_members_as_percent_of_their_mean_size": 22.8}}}, {"quantity": "the path's highest free energy above the separate reactants at 25 °C, in kJ/mol", "methods_and_checks": ["Each cluster is a free molecule, whose name gives the bond that breaks after a dash, or as atoms 1 and 2 of its SMILES, and one step's rate isn't a film's etch rate. The functionals' values are def2-TZVPD single points by PySCF 2.15.1, in SMD water unless another continuum is named, on B3LYP-D4's structures, which a learned potential proposed, and with B3LYP-D4's vibrations. Any CCSD(T) is Psi4 1.11's DLPNO, with MP2's correction to the basis limit and ωB97M-V's solvation. The separate reactants are the cluster alone, and the etchant with its waters, each at 1 mol/L but for water, which is pure. Every method's barrier is along the path whose top is the lowest found by ωB97M-V, though it may start from a minimum beside that path, and every method's highest free energy is on that same path, which needn't be the lowest by the other methods. These calculations missed their check against measurements. ωB97M-V's barriers are 13 kJ/mol (17%) off on average for molecules in water, and order 49 of 53 clearly different pairs rightly, but its differences are about as far off as the measured ones are large. Against films' etch rates it's 27 kJ/mol (30%) off for Si, Ge and their compounds, and 44 (54%) too low for metals' oxides. It orders only 24 of 35 clear pairs of films rightly, and wrongly makes nitride faster than silica in dilute HF, and Ge slower than Si in H₂O₂."], "members": [{"member": "Si(OSiH₃)(OH)₂–OSiH₃", "ωB97M-V": 77.7, "PBE0-D3(BJ)": 82.7, "r²SCAN-D4": 70.0, "LC-ωPBE-D3(BJ)": 83.8, "CCSD(T)": 88.5, "ωB97M-V in C-PCM": 85.6}, {"member": "Si(OSiH₃)F₂–OSiH₃", "ωB97M-V": 49.6, "PBE0-D3(BJ)": 54.7, "r²SCAN-D4": 44.6, "LC-ωPBE-D3(BJ)": 53.6, "CCSD(T)": 58.6, "ωB97M-V in C-PCM": 63.9}], "agreement": {"margin": 4.0, "all methods": {"on_each_member's_sign": {"agree": 2, "disagree": 0}, "on_each_pair's_order": {"agree": 1, "disagree": 0}}, "PBE0-D3(BJ) against ωB97M-V": {"on_each_member's_sign": {"agree": 2, "disagree": 0}, "on_each_pair's_order": {"agree": 1, "disagree": 0}, "mean_difference": 5.05, "mean_absolute_difference_as_percent_of_the_mean_size": 7.9, "mean_absolute_difference_in_changes_between_members_as_percent_of_their_mean_size": 0.4}, "r²SCAN-D4 against ωB97M-V": {"on_each_member's_sign": {"agree": 2, "disagree": 0}, "on_each_pair's_order": {"agree": 1, "disagree": 0}, "mean_difference": -6.35, "mean_absolute_difference_as_percent_of_the_mean_size": 10.0, "mean_absolute_difference_in_changes_between_members_as_percent_of_their_mean_size": 9.6}, "LC-ωPBE-D3(BJ) against ωB97M-V": {"on_each_member's_sign": {"agree": 2, "disagree": 0}, "on_each_pair's_order": {"agree": 1, "disagree": 0}, "mean_difference": 5.05, "mean_absolute_difference_as_percent_of_the_mean_size": 7.9, "mean_absolute_difference_in_changes_between_members_as_percent_of_their_mean_size": 7.5}, "CCSD(T) against ωB97M-V": {"on_each_member's_sign": {"agree": 2, "disagree": 0}, "on_each_pair's_order": {"agree": 1, "disagree": 0}, "mean_difference": 9.9, "mean_absolute_difference_as_percent_of_the_mean_size": 15.6, "mean_absolute_difference_in_changes_between_members_as_percent_of_their_mean_size": 6.4}, "ωB97M-V in C-PCM against ωB97M-V": {"on_each_member's_sign": {"agree": 2, "disagree": 0}, "on_each_pair's_order": {"agree": 1, "disagree": 0}, "mean_difference": 11.1, "mean_absolute_difference_as_percent_of_the_mean_size": 17.4, "mean_absolute_difference_in_changes_between_members_as_percent_of_their_mean_size": 22.8}}}, {"quantity": "the free energy of the whole reaction with the neutral reagent, between separate molecules with no explicit water at 25 °C, in kJ/mol", "methods_and_checks": ["Each cluster is a free molecule, whose name gives the bond that breaks after a dash, or as atoms 1 and 2 of its SMILES, and one step's rate isn't a film's etch rate. The functionals' values are def2-TZVPD single points by PySCF 2.15.1, in SMD water unless another continuum is named, on B3LYP-D4's structures, which a learned potential proposed, and with B3LYP-D4's vibrations. Any CCSD(T) is Psi4 1.11's DLPNO, with MP2's correction to the basis limit and ωB97M-V's solvation. The separate reactants are the cluster alone, and the etchant with its waters, each at 1 mol/L but for water, which is pure.", "Against eight measured equilibria, ωB97M-V's net reactions are 28 kJ/mol (109%) too favourable for the four in which HF replaces a borate's OH, and 6 (47%) off on average for the rest.", "Against the NBS tables (Wagman et al., J. Phys. Chem. Ref. Data 11, Suppl. 2, 1982), ωB97M-V in SMD hydrates a lone HF 14 kJ/mol (43%) too weakly, and a water 4 kJ/mol (16%) too strongly, which by itself makes the side with HF too high."], "members": [{"member": "Si(OSiH₃)(OH)₂–OSiH₃", "ωB97M-V": -26.8, "PBE0-D3(BJ)": -24.6, "r²SCAN-D4": -29.7, "LC-ωPBE-D3(BJ)": -23.0, "CCSD(T)": -25.6, "ωB97M-V in C-PCM": -24.1}, {"member": "Si(OSiH₃)F₂–OSiH₃", "ωB97M-V": -13.7, "PBE0-D3(BJ)": -11.6, "r²SCAN-D4": -17.3, "LC-ωPBE-D3(BJ)": -9.1, "CCSD(T)": -13.4, "ωB97M-V in C-PCM": -10.6}], "agreement": {"margin": 4.0, "all methods": {"on_each_member's_sign": {"agree": 2, "disagree": 0}, "on_each_pair's_order": {"agree": 1, "disagree": 0}}, "PBE0-D3(BJ) against ωB97M-V": {"on_each_member's_sign": {"agree": 2, "disagree": 0}, "on_each_pair's_order": {"agree": 1, "disagree": 0}, "mean_difference": 2.15, "mean_absolute_difference_as_percent_of_the_mean_size": 10.6, "mean_absolute_difference_in_changes_between_members_as_percent_of_their_mean_size": 0.8}, "r²SCAN-D4 against ωB97M-V": {"on_each_member's_sign": {"agree": 2, "disagree": 0}, "on_each_pair's_order": {"agree": 1, "disagree": 0}, "mean_difference": -3.25, "mean_absolute_difference_as_percent_of_the_mean_size": 16.0, "mean_absolute_difference_in_changes_between_members_as_percent_of_their_mean_size": 5.3}, "LC-ωPBE-D3(BJ) against ωB97M-V": {"on_each_member's_sign": {"agree": 2, "disagree": 0}, "on_each_pair's_order": {"agree": 1, "disagree": 0}, "mean_difference": 4.2, "mean_absolute_difference_as_percent_of_the_mean_size": 20.7, "mean_absolute_difference_in_changes_between_members_as_percent_of_their_mean_size": 6.1}, "CCSD(T) against ωB97M-V": {"on_each_member's_sign": {"agree": 2, "disagree": 0}, "on_each_pair's_order": {"agree": 1, "disagree": 0}, "mean_difference": 0.75, "mean_absolute_difference_as_percent_of_the_mean_size": 3.7, "mean_absolute_difference_in_changes_between_members_as_percent_of_their_mean_size": 6.9}, "ωB97M-V in C-PCM against ωB97M-V": {"on_each_member's_sign": {"agree": 2, "disagree": 0}, "on_each_pair's_order": {"agree": 1, "disagree": 0}, "mean_difference": 2.9, "mean_absolute_difference_as_percent_of_the_mean_size": 14.3, "mean_absolute_difference_in_changes_between_members_as_percent_of_their_mean_size": 3.1}}}]}